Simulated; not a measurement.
{"property": "core-level binding energies and their shifts (XPS)", "surface": "Si(111), with one OH on each top Si atom", "species": "InMe3 (trimethylindium), after a reaction on the surface. It is split into C2H7InO (with OH from the slab, with no bond to the surface) and CH3 (bonded to the surface's Si). Within the adsorbate 1 In–C bond opened. Within the slab 1 Si–O bond opened.", "structure_from": "r²SCAN+rVV10 in our DFT code relaxed it, after a search with a learned potential. That search was for the whole adsorbate and met this product on the way, so other products may lie lower, and the barrier to it wasn't calculated. In that functional it lies at -1.14 eV from the clean slab and the free adsorbate.", "series": ["Core levels of the products of the adsorption of the compounds MMe3 on Si(111), with one OH on each top Si atom, changing the central atom M", "Core levels of the products of the adsorption of InMe3 on Si(111), changing how the surface is ended"], "slab": "The slab was cut from the bulk crystal, with 3 bilayers and an H-capped back. The lowest bilayer and its H are held. The best arrangements from annealing with the learned potential PET-MAD-S were at most 0.01 eV lower in DFT. Here its cell has 54 Si, 27 H, 9 O, In and 3 C in all, on 1.15 nm², which makes 0.87 of the added species per nm². The full, ordered layer is an idealised ending.", "definition": "A binding energy is the energy that takes one electron out of that atom's core shell, with the other electrons relaxed and the nuclei held, as in the main line of an X-ray photoelectron spectrum (XPS). It counts from the clean face's vacuum level, with the substrate's own lines held where they are on the clean face, as spectra are aligned in practice. A measured spectrum counts from the sample's Fermi level, and so lies several eV lower, so it's the distances between the lines here, the substrate's included, that compare with one. A shift is this line less the other, so that a positive one is a higher binding energy. Its initial-state part is the change in the depth of the shell's Kohn–Sham level without a hole, and its final-state part is the rest, which is negative where the hole is better screened. Satellites, multiplets and vibrations are left out.", "method": "Plane-wave PAW DFT in VASP 6.6.1, in r²SCAN, HSE06 and PBEsol, all on that one structure, with a cutoff of 450 eV, real-space projectors, Gaussian smearing of 0.05 eV, a shifted 2×2 mesh, and the Coulomb kernel cut off across the vacuum. The PAW files are Si_GW, H, O, In_d and C. Each energy is the difference of two self-consistent total energies, with and without the hole (ΔSCF). The hole is spherical and has no spin, and the rest of the core is frozen. The runs have no spin. The electron leaves the slab. Our own classical correction turns the thin slab, with a hole in every cell, into a thick solid with one hole. It treats the hole as a charge in a layered dielectric (after Komsa and Pasquarello, Phys. Rev. Lett. 110, 095505, 2013), whose permittivity is the slab's own answer to a field in r²SCAN. With a hole the bands' fillings are held, with few or no empty bands, so VASP's warnings of too few bands and of their order are expected. The energy is minimised until a step gains under 3 meV, or for at most 16 steps (twice, if those still gain over 30), in PBEsol from the ground state's orbitals, and then in each other functional from the last one's. That aims at the state which grows out of the ground state, though where the hole pulls an empty level down, electrons can drift into it. HSE06 took one point of that mesh, plus r²SCAN's change from there to the whole mesh. Charges are Bader's, from critic2, and count the hole's own. They're only a rough guide to a shift, since a hole makes its atom's basin swell, and the border between two atoms of one element moves easily. So a species' gain of Bader electrons overstates what the hole draws from the slab, most of all where its atom is bonded to the surface. A bond here is a distance within about 0.4 Å of the sum of two covalent radii.", "scale": "The calculation gives only differences, so each functional is made to match one measured line of each element, which no shift depends on: In 3d5/2 at 443.9 eV from the Fermi level in indium (as given by the X-Ray Data Booklet), with HSE06 made to match r²SCAN on InMe3 gas instead; C 1s at 290.84 eV in CH4 gas (as given by Wang and Chong, 2025); Si 2p3/2 at 107.1 eV in SiH4 gas (our estimate from the 107.3 eV that Ozaki et al., 2016 give for Si 2p, which we take for the doublet's centre); O 1s at 539.9 eV in H2O gas (as given by Ozaki et al., 2016). ", "known_errors": "Our lab check was on bare and ended faces of Si, Ge, diamond and SiC, small organic molecules on Si and Ge, and bare III–V faces. r²SCAN missed 31 measured shifts between two lines of one element in one sample by 0.12 eV on average, or 25% of their mean size (HSE06 by 0.12 eV and PBEsol by 0.14 eV), and by 0.6 at most, and had the right sign in 24 of the 25 of 0.2 eV or more. It missed 6 distances between lines of unlike elements by 0.17 eV on average, or 0.06% (HSE06 by 0.16 eV and PBEsol by 0.24 eV), and by 0.3 at most. In a change of those from one species or surface to another it missed by 0.23 eV, or 25% of the changes' mean size. That met our own marks. It had no case like this one, with such a species on this sort of substrate, so these values' errors may be larger. The scale of In is set in a metallic crystal, and carries over to other materials less well. On such scales r²SCAN's binding energies of gases were off from measurements by -0.1 to +0.1 eV for Sn, -1.2 to -0.3 eV for Ti, -1.1 to -0.3 eV for Cr, +0.3 to +0.4 eV for Fe and +0.2 to +0.9 eV for Co (at most 0.3%), and no other element was tested. A distance between such a line and another element's has that error too, and shifts between like compounds should be surer. On the molecules by which we chose the PAW files, r²SCAN's shifts differed on average from those of all-electron PySCF, whose whole core relaxes, by 0.04 eV for In (2%; 3 molecules; 0.08 eV in the final-state part alone), 0.05 eV for C (1%; 10 molecules; 0.03 eV in the final-state part alone), 0.18 eV for Si (7%; 6 molecules; 0.11 eV in the final-state part alone) and 0.03 eV for O (2%; 8 molecules; 0.05 eV in the final-state part alone). In tests on a few insulators and semiconductors, a line moved by 0.03 eV on average and 0.16 at most with the holes twice as far apart, at the same coverage (21 holes, in PBEsol); by 0.03 eV on average and 0.10 at most with a thicker slab (9 holes, in PBEsol); by 0.01 eV on average and 0.08 at most with a finer k-mesh (15 holes, in PBEsol); by 0.03 eV on average and 0.13 at most with a cutoff of 600 eV and exact projectors (9 holes, in r²SCAN). No shift of a surface species from a free molecule was checked against measurements, and such a one also has the error of the face's vacuum level. The lines are for this coverage, and include the field of the species in the other cells. In three PBEsol tests outside metals, a quarter of the coverage moved a line by 0.14 to 0.37 eV, or 14 to 27% of the species' change to the vacuum level. A line also depends on its structure: bonds 0.02 Å shorter moved one molecule's Hf 4f by 0.22 eV.", "substrate": {"about": "Its own lines are of a hole on one atom near the clean slab's middle, which is only 5 Å under its outermost atoms, moved by their initial-state shifts to the mean of that element's atoms there.", "binding_energy_eV": {"Si 2p3/2": {"r²SCAN": 103.62, "HSE06": 103.79, "PBEsol": 103.75}}, "electronic_permittivity_in_the_slab's_middle_in_r²SCAN": 10.9, "change_of_the_vacuum_level_from_the_clean_face's_in_r²SCAN_eV": -0.46}, "lines": [{"line": "In 3d5/2", "atom": "In1", "which_is": "In in C2H6In, bonded to 2 C, and to O of the surface", "atoms_like_it_with_itself": 1, "bond_lengths_ang": {"C": [2.13, 2.14], "surface O": [2.1]}, "height_over_the_clean_face's_outermost_heavy_atom_ang": 2.6, "doubt": "Its energy was slow to settle, probably as electrons drifted into a level that the hole pulls down. So every functional's value may include some or all of that transfer, and a measured line may be split, or lie higher. ", "binding_energy_eV": {"r²SCAN": 450.2, "HSE06": 450.27, "PBEsol": 450.11}, "shifts": [{"from": "free InMe3's In bonded to 3 C", "eV": {"r²SCAN": -0.3, "HSE06": -0.23, "PBEsol": -0.4}, "initial-state_part_in_r²SCAN_eV": 0.86, "final-state_part_in_r²SCAN_eV": -1.16}], "in_r²SCAN": {"bader_charge_without_and_with_the_hole_e": [1.33, 1.7], "species'_gain_of_bader_electrons_with_the_hole": 0.26, "correction_for_the_hole's_images_already_included_eV": 3.29}}, {"line": "C 1s", "atom": "C2", "which_is": "C in CH3, bonded to 3 H, and to Si of the surface", "atoms_like_it_with_itself": 1, "bond_lengths_ang": {"H": [1.09, 1.09, 1.1], "surface Si": [1.9]}, "height_over_the_clean_face's_outermost_heavy_atom_ang": 0.3, "binding_energy_eV": {"r²SCAN": 288.46, "HSE06": 288.52, "PBEsol": 288.42}, "shifts": [{"from": "free InMe3's C bonded to 3 H and In", "eV": {"r²SCAN": -0.89, "HSE06": -0.86, "PBEsol": -1.05}, "initial-state_part_in_r²SCAN_eV": 0.65, "final-state_part_in_r²SCAN_eV": -1.54}], "in_r²SCAN": {"bader_charge_without_and_with_the_hole_e": [-0.75, -1.41], "species'_gain_of_bader_electrons_with_the_hole": 0.27, "correction_for_the_hole's_images_already_included_eV": 2.79}}, {"line": "C 1s", "atom": "C3", "which_is": "C in C2H6In, bonded to 3 H and In", "atoms_like_it_with_itself": 2, "bond_lengths_ang": {"H": [1.09, 1.09, 1.09], "In": [2.13]}, "height_over_the_clean_face's_outermost_heavy_atom_ang": 3.1, "binding_energy_eV": {"r²SCAN": 288.98, "HSE06": 289.05, "PBEsol": 289.06}, "shifts": [{"from": "free InMe3's C bonded to 3 H and In", "eV": {"r²SCAN": -0.37, "HSE06": -0.34, "PBEsol": -0.41}, "initial-state_part_in_r²SCAN_eV": 0.71, "final-state_part_in_r²SCAN_eV": -1.08}], "in_r²SCAN": {"bader_charge_without_and_with_the_hole_e": [-0.35, -1.2], "species'_gain_of_bader_electrons_with_the_hole": 0.15, "range_of_the_like_atoms'_initial-state_shifts_from_this_one_eV": [0.0, 0.09], "correction_for_the_hole's_images_already_included_eV": 3.43}}, {"line": "Si 2p3/2", "atom": "Si4", "which_is": "surface Si bonded to 3 Si, and to C of the species", "atoms_like_it_with_itself": 1, "bond_lengths_ang": {"Si": [2.35, 2.35, 2.35], "species C": [1.9]}, "height_over_the_clean_face's_outermost_heavy_atom_ang": -1.6, "binding_energy_eV": {"r²SCAN": 103.79, "HSE06": 103.94, "PBEsol": 103.87}, "shifts": [{"from": "the substrate's own line", "eV": {"r²SCAN": 0.18, "HSE06": 0.15, "PBEsol": 0.12}, "initial-state_part_in_r²SCAN_eV": -0.07, "final-state_part_in_r²SCAN_eV": 0.25}], "in_r²SCAN": {"bader_charge_without_and_with_the_hole_e": [0.79, -0.74], "correction_for_the_hole's_images_already_included_eV": 2.53}}, {"line": "O 1s", "atom": "O5", "which_is": "surface O bonded to H, and to In of the species", "atoms_like_it_with_itself": 1, "bond_lengths_ang": {"H": [0.97], "species In": [2.1]}, "hydrogen_bonds": ["accepted from O, 1.81 Å from the H", "accepted from O, 1.62 Å from the H", "donated to O, 1.84 Å from the H"], "height_over_the_clean_face's_outermost_heavy_atom_ang": 1.3, "binding_energy_eV": {"r²SCAN": 535.62, "HSE06": 535.59, "PBEsol": 535.68}, "in_r²SCAN": {"bader_charge_without_and_with_the_hole_e": [-1.3, -0.81], "correction_for_the_hole's_images_already_included_eV": 3.07}}], "agreement_of_the_functionals": {"shifts_whose_sign_they_agree_on": 4, "shifts_whose_sign_they_disagree_on": 0, "their_mean_span": "0.12 eV, or 28% of the shifts' mean size"}, "clean_face's_top_atoms'_binding_energies_in_r²SCAN_eV": ["O bonded to H and Si, 0.0 Å deep: 536.43", "Si bonded to O and 3 Si, 1.7 Å deep: 104.40", "Si bonded to 4 Si, 2.4 Å deep: 103.34"], "structure": {"about": "In Å, with z along the outward normal. The atoms with lines are numbered, and the rest of the species and the slab's nearest atoms follow.", "cell_ang": [[11.531, 0.0, 0.0], [-5.766, 9.986, 0.0], [0.0, 0.0, 25.0]], "atoms": ["In1 0.00 0.00 0.00", "C2 0.03 2.70 -2.33", "C3 2.04 0.38 0.52", "Si4 0.03 2.80 -4.22", "O5 0.03 -1.62 -1.33", "C -2.04 0.47 0.43", "H -2.62 -0.45 0.38", "H -2.41 1.16 -0.33", "H -2.16 0.92 1.42", "H 2.51 0.86 -0.33", "H 2.53 -0.58 0.69", "H 2.13 1.00 1.40", "H 0.94 2.18 -2.00", "H 0.00 3.68 -1.86", "H -0.86 2.14 -2.02", "H -0.80 -1.47 -1.81", "H 1.31 -1.08 -2.17", "H 0.13 -3.28 -2.04", "Si 0.03 0.59 -5.01", "Si -1.88 3.93 -5.01", "Si 1.94 3.93 -5.02", "O 2.09 -0.63 -2.61", "H -2.99 -0.54 -2.33", "O -2.08 -0.44 -2.64", "O 0.09 -4.09 -2.60", "H 1.05 6.38 -2.21", "O 3.95 2.78 -2.59", "O -3.90 2.72 -2.62", "O -1.85 6.19 -2.60", "O 1.92 6.24 -2.59", "H -4.11 3.56 -2.18", "H 4.16 3.62 -2.18"]}, "run_times": ["the ground state of a slab in VASP, in PBEsol and then r²SCAN, with its answer to a field (94 atoms): 477 s on 16 vCPUs (Intel Xeon).", "the ground state of a slab in VASP, in PBEsol and then r²SCAN and then HSE06 (94 atoms): 773 s on 16 vCPUs (AMD EPYC).", "a core hole of a slab in VASP, in PBEsol and then r²SCAN, 5 runs (94 atoms): 293 to 341 s each on 16 vCPUs (AMD EPYC, Intel Xeon).", "a core hole of a slab in VASP, in PBEsol and then r²SCAN and then HSE06, 5 runs (94 atoms): 448 to 526 s each on 16 vCPUs (AMD EPYC, Intel Xeon)."]}